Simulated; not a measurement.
{"formula": "K4Na2BiP", "space_group": "P-6m2", "property": "effective masses", "method": {"name": "r²SCAN+rVV10 without spin–orbit coupling or phonons, as the bare bands' conductivity masses, averaged over each edge's carriers at 300 K", "program": "The DFT code and BoltzTraP2 26.3.1", "known_error": "In our tests on two lead chalcogenides, of whose gaps spin–orbit coupling takes much, masses without it were about four times the measured ones or more."}, "notes": ["A carrier's mass is the harmonic mean over directions.", "The distance to the next band is the least at one k-point, among the states within 0.1 eV of the edge.", "Spin–orbit coupling splits a degenerate valence top, and can make the holes' density-of-states mass lighter.", "Values are capped at 50 mₑ. A heavier mass is only rough, and the interpolation's noise can make it far too light.", "The remaining notes are on the crystal's structure and ground state.", "Without spin–orbit coupling, the gap in r²SCAN+rVV10 of a compound of Pb, Bi or Po can be far wider than the real one, as it is in PbTe and Bi₂Te₃.", "With spin–orbit coupling a gap in r²SCAN+rVV10 is usually too narrow, so it needn't be nearer the real one than the gap without."], "caution": "Some of these results are doubtful; see the notes after them.", "structure": {"cell": {"a": 5.448, "c": 10.642}, "sites": [["K", "2g", 0, 0, 0.3453], ["K", "2h", "1/3", "2/3", 0.1775], ["Na", "1e", "2/3", "1/3", 0], ["Na", "1f", "2/3", "1/3", 0.5], ["Bi", "1a", 0, 0, 0], ["P", "1d", "1/3", "2/3", 0.5]], "relaxed_in": "r²SCAN+rVV10", "starting_structure": "a calculated one from the Open Quantum Materials Database"}, "values": {"electron_mass_mₑ": 0.14, "electron_masses_by_direction_mₑ": {"in the ab plane": 0.13, "along c": 0.17}, "electron_density_of_states_mass_mₑ": 0.13, "effective_density_of_conduction_states_at_300_K_per_cm3": 1.2e+18, "conduction_bottom_at": "Γ", "distance_to_the_next_conduction_band_eV": 1.96, "hole_mass_mₑ": 1.9, "hole_masses_by_direction_mₑ": {"in the ab plane": 1.3, "along c": "over 50"}, "hole_density_of_states_mass_mₑ": 3.8, "effective_density_of_valence_states_at_300_K_per_cm3": 1.9e+20, "valence_top_at": "Γ", "distance_to_the_next_valence_band_eV": 0.0}, "ground_state": {"method": "r²SCAN+rVV10", "program": "dft", "energy_above_hull_meV_per_atom": 22, "magnetic_order": "none"}, "notes_on_the_results": {"notes": ["Spin–orbit coupling, which is left out, takes much of HSE06's gap, so the real masses may be far from these, and even several times lighter.", "Holes, whose edge lies at Γ: 1.30 mₑ in the ab plane and 53 along c, with a harmonic mean of 1.92. Their density-of-states mass, with all bands and valleys, is 3.81 mₑ. Two bands meet at the edge, to within 5 meV.", "With spin–orbit coupling HSE06 leaves little or no gap, so the real crystal may be a semimetal without these band edges."]}, "run_times": {"this_property": ["r²SCAN+rVV10 single point with band energies, 2 runs (8 atoms, 108 k-points): 25 s (bands at 30 k-points) and 31 s (bands at 44 k-points) on 4 vCPUs (Intel Xeon).", "r²SCAN+rVV10 single point with band energies, 4 runs (8 atoms, 108 k-points): from 8 s (bands at 67 k-points) to 25 s (bands at 320 k-points) on 16 vCPUs (Intel Xeon), summing to 67 s.", "BoltzTraP2, band interpolation and Boltzmann transport (8 atoms, 5 bands, 222 irreducible k-points): 9 s on 4 vCPUs (AMD EPYC).", "Together these used 22 vCPU-minutes."]}}